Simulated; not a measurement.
{"formula": "SrCoO3", "space_group": "C222_1", "property": "relaxed structure and formation energy", "method": {"name": "r²SCAN+U (U = 2.3 eV on Co)", "program": "dft", "known_error": "On oxides and halides with a U in our tests, it missed measured formation enthalpies by 0.03 eV per atom and volumes by 1% on average. Its competing phases and elements may have used any of our builds. Put on one zero, their energies agreed within 0.13 meV per atom in nine of ten, but about one magnetic run in fifty ended in another state."}, "notes": ["A learned potential took the relaxation's first steps, and DFT finished it. No distortion of lower symmetry was looked for, except any that an order of spins or orbitals brings, so the crystal may be unstable against one.", "The hull is built from a list of measured and predicted phases of these elements, in the same method. Most of those were relaxed by a learned potential and then loosely by DFT, which in a few left the potential's cell as it was.", "The energies of the metals with a U, and of O₂, F₂ and Cl₂, each have a shift that is fitted to measured formation enthalpies.", "A label such as Sr1 counts that element's sites, in the structure's order.", "The formation energy is relative to fcc Sr (ferromagnetic in r²SCAN, unlike the real metal; the moments lower that metal by about 8 meV per Sr atom), Co's fitted energy and O₂'s fitted energy.", "In our tests on oxides, the gap in r²SCAN with a U missed measured ones by 0.5 eV on average, and was about as often too wide as too narrow.", "r²SCAN+U can choose the wrong magnetic order, or give one to a crystal that really has none."], "caution": "Some of these results are doubtful; see the notes after them.", "structure": {"cell": {"a": 5.452, "b": 9.316, "c": 8.989}, "sites": [["Sr", "4a", 0.0226, 0, 0], ["Sr", "4b", 0, 0.3355, 0.25], ["Co", "8c", 0.0158, 0.3342, 0.8874], ["O", "4a", 0.5527, 0, 0], ["O", "4b", 0, 0.8161, 0.25], ["O", "8c", 0.1917, 0.2461, 0.4836], ["O", "8c", 0.2251, 0.4085, 0.7372]], "relaxed_in": "r²SCAN+U (U = 2.3 eV on Co)", "before_relaxation": {"source": "a calculated one from the Open Quantum Materials Database", "space_group": "C222_1", "cell": {"a": 5.378, "b": 9.321, "c": 9.086}, "sites": [["Sr", "4a", 0.0227, 0, 0], ["Sr", "4b", 0, 0.343, 0.25], ["Co", "8c", 0.0169, 0.3307, 0.8864], ["O", "4a", 0.5526, 0, 0], ["O", "4b", 0, 0.8222, 0.25], ["O", "8c", 0.1983, 0.249, 0.4732], ["O", "8c", 0.2274, 0.4049, 0.7317]]}}, "values": {"formation_energy_eV_per_atom": -1.907, "energy_above_hull_meV_per_atom": 39, "band_gap_eV": 1.15, "gap_is_direct": false, "least_direct_gap_eV": 1.27, "density_g_per_cm3": 5.66, "volume_Å3_per_atom": 11.41, "magnetic_order": "antiferromagnetic", "kind_of_order_is_decided_in_this_method": true, "net_moment_μB_per_formula_unit": 0.0, "dimensions_of_bonding": 3, "is_polar": false, "nearest_neighbours_Å": {"Co–O": 1.82, "Sr–O": 2.49}, "neighbours": {"Sr1": "12 O at 2.56 to 2.99 Å [SrO₁₂ cuboctahedron]", "Sr2": "12 O at 2.49 to 3.02 Å [SrO₁₂ anticuboctahedron]", "Co": "6 O at 1.82 to 1.96 Å [CoO₆ octahedron, angles 80 to 96°]", "O1 and O3": "2 Co at 1.82 to 1.96 Å (164 to 168° apart) and 4 Sr at 2.49 to 3.02 Å", "O2 and O4": "2 Co at 1.86 to 1.90 Å (82 to 83° apart) and 4 Sr at 2.68 to 2.99 Å"}, "shortest_distances_of_other_pairs_Å": {"Co–Co": 2.48, "Sr–Co": 3.26, "Sr–Sr": 3.76}, "lowest_mixture_of_other_formulas": [{"formula": "Sr6Co5O15", "space_group": "R3", "share_of_atoms": 0.473, "formation_energy_eV_per_atom": -2.112, "structure_is_from": "the Materials Project"}, {"formula": "SrCo3O6", "space_group": "C2", "share_of_atoms": 0.364, "formation_energy_eV_per_atom": -1.619, "structure_is_by_analogy": true}, {"formula": "SrO2", "space_group": "C2/c", "share_of_atoms": 0.164, "formation_energy_eV_per_atom": -2.196, "structure_is_from": "OQMD"}], "energy_above_that_mixture_meV_per_atom": 39}, "measured": ["Measured on SrCoO3 (perovskite, Pm-3m): density 5.605 g/cm³ (from unit-cell volume).", "Measured on SrCoO3 (cubic perovskite, Pm-3m): saturation moment per atom 0.5 μB.", "Measured on SrCoO3 (Pm-3m): volume 11.23 Å³/atom (diffraction)."], "notes_on_the_results": {"notes": ["Through its 12 O, Sr1 shares faces with 8 Sr and 6 Co, and corners with 6 Sr and 6 Co. Through its 12 O, Sr2 shares faces with 6 Sr and 8 Co, and corners with 12 Sr. Through its 6 O, Co shares faces with 7 Sr and 1 Co, and corners with 3 Sr and 3 Co (Co–O–Co 164 to 168°).", "Another structure of this formula, one built by analogy with a form of BaSr₃Co₄O₁₂, in space group Pnma, lies 36 meV per atom below the crystal. That structure has a formation energy of −1.943 eV per atom and 12.1 Å³ per atom, and is listed with 20 atoms in its primitive cell. On its own mesh of k-points, that structure's gap is 1.4 eV in r²SCAN+U (a full calculation may find another magnetic order, and a gap that differs by about 1 eV).", "The SrO₂ in the mixture lies 9 meV per atom below a measured form, which is in space group I4/mmm (COD 1010114).", "Another structure of this formula, a measured one (COD 1551939) in space group Pm-3m, lies 46 meV per atom above the crystal.", "Occupations of the d shells' natural orbitals, out of 1 for each spin, with U = 2.3 eV on Co: Co, majority 1.00, 0.99 × 2, 0.54 × 2 and minority 0.99, 0.98, 0.47, 0.34, 0.26.", "The electrons with a U may settle in several states, and this is the lowest that a search found in this cell.", "The band gap is indirect, from a point near k = (0.31, 0.33, 0.21) to a point near k = (0.65, 0.02, 0.01). The least direct gap lies at a point near k = (0.65, 0.02, 0.01). Here k is in the reciprocal axes of the conventional cell."]}, "run_times": {"relaxation_and_ground_state": ["The learned potential PET-OMat, first guess at the structure, which DFT may not use (20 atoms): 10 s on 4 vCPUs (Intel Xeon).", "r²SCAN+U single point, 18 runs (20 atoms): from 16 s (48 k-points, light settings) to 71 s (48 k-points, spin-polarised, light settings) on 4 vCPUs (Intel Xeon), summing to 13 min.", "r²SCAN+U single point, 15 runs (spin-polarised): from 13 s (20 atoms, 48 k-points, light settings) to 69 s (40 atoms, 54 k-points, light settings) on 16 vCPUs, summing to 8.2 min.", "r²SCAN+U search for the lowest filling of the orbitals, 3 runs (20 atoms, 16 k-points, spin-polarised, light settings): 43 s to 9.1 min each on 4 vCPUs (Intel Xeon), summing to 18 min.", "r²SCAN+U relaxation, 2 runs (20 atoms, spin-polarised): 20 s (48 k-points, 7 steps) and 93 s (144 k-points, 12 steps) on 16 vCPUs (Intel Xeon).", "r²SCAN+U single point with band energies, 3 runs (20 atoms, 180 k-points, spin-polarised): from 48 s (bands at 34 k-points) to 64 s (bands at 81 k-points) on 16 vCPUs (Intel Xeon), summing to 2.8 min.", "Together these used 5.5 vCPU-hours."]}}